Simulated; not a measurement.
{"formula": "BaMoO4", "space_group": "I4_1/a", "property": "the optical frequencies, with the atoms that move in each", "method": {"name": "lattice dynamics at Γ, starting from the crystal as relaxed in revPBE", "program": "our DFT code", "run_in": "revPBE", "as_run": ["Our DFT code calculated the vibrations at Γ by perturbation theory in revPBE, for the relaxed crystal."], "in_general": "The harmonic frequencies at the zone centre of the primitive cell are calculated in the ground state's own method and magnetic order, for a metal or an insulator. They leave out the longitudinal shift, anharmonicity and the rest of the zone, so they can't show that a crystal is stable. Against 15 or more crystals' measurements, r²SCAN's and HSE06's highest frequency was typically 2 or 3% off, more if soft. Our DFT code gives the force constants, or VASP the forces on displaced atoms, from which our own scripts take them. The scripts impose the crystal's symmetry and the acoustic sum rule, and find the modes."}, "notes": ["Our DFT code calculated the vibrations at Γ by perturbation theory in revPBE, for the relaxed crystal."], "structure": {"origin_choice": 2, "cell": {"a": 5.721, "c": 13.161}, "sites": [["Ba", "4a", 0, 0.25, 0.125], ["Mo", "4b", 0, 0.25, 0.625], ["O", "16f", 0.1134, 0.0163, 0.7004]], "relaxed_in": "revPBE", "starting_structure": "a measured one from the Crystallography Open Database"}, "values": {"lowest_optical_vibration_at_Γ_in_cm⁻¹": 72, "highest_vibration_at_Γ_without_the_longitudinal_shift_in_cm⁻¹": 867}, "notes_on_the_results": {"notes": ["Optical vibrations at Γ in cm⁻¹, each with the element that has the largest share of its kinetic energy: 72 (×2, 89% Ba), 80 (51% Mo), 90 (×2, 47% Ba), 92 (×2, 47% Mo), 94 (54% Ba), 104 (73% Ba), 117 (×2, 87% O), 135 (100% O), 164 (×2, 88% O), 197 (100% O), 279 (84% O), 304 (100% O), 304 (98% O), 305 (×2, 81% O), 336 (93% O), 344 (×2, 87% O), 348 (100% O), 350 (98% O), 766 (×2, 77% O), 771 (80% O), 780 (×2, 77% O), 810 (78% O), 864 (100% O), 867 (100% O). In a polar crystal these are the transverse frequencies.", "Each element's frequency in cm⁻¹, if one of its atoms moved in every primitive cell, all in step, with the other atoms held, as a root mean square over sites and directions: Ba 79, Mo 392 and O 476. The root mean square of all the frequencies at Γ, with the three acoustic ones as zero, is 421 cm⁻¹."]}, "run_times": {"this_calculation": ["Our DFT code, revPBE DFPT Γ-point phonons with their ground state (12 atoms, 4×4×4 k-mesh): 86 s on 16 vCPUs (Intel Xeon)."]}}